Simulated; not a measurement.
{"formula": "Bi2TeS2", "space_group": "R3m", "property": "point defect", "of": {"defect": "Te on Bi's site", "site": ["Bi", "3a", 0, 0, 0]}, "method": {"name": "HSE06 supercell at one k-point, with the atoms held where r²SCAN+rVV10 left them after a search in PBEsol, and corrected for its size", "program": "VASP 6.6.1, with our DFT code for the band gap and the permittivities, and pydefect 0.10.1 for the correction", "known_error": "This sort of defect wasn't checked systematically, but donors' levels deeper than 0.1 eV were 0.3 eV from measured ones on average, and anion vacancies' 0.5 eV."}, "notes": ["Charges from +1 to −1 were calculated, in a supercell of 50 atoms whose images lie 10.9 Å apart. There, at one mean-value k-point, away from Γ, VASP relaxed twelve defect structures with PBEsol, and then, with r²SCAN+rVV10, the best at each charge that the defect held. A relaxation stops, often at its first step in the second functional, once it is predicted to gain under 4 meV more in the first or 8 meV in the second, and that gain is counted. One that runs out of steps may have up to 50 meV left. The size correction (after Kumagai and Oba) uses a static permittivity of 14 to 89 by axis. Of two sites it is on the one that is lowest at a charge of +1, by 0.30 eV in PBEsol. Its other charges were started only there, and on another site its levels may differ.", "Only the nearest neighbours are listed, so longer bonds may be left out.", "A shallow level's depth isn't the hybrid's own, since the model takes its mass and permittivity from the study in r²SCAN.", "The remaining notes are on the crystal's structure and ground state.", "The ground state's two gaps alone don't show whether spin–orbit coupling has inverted the bands.", "Without spin–orbit coupling, the gap in r²SCAN+rVV10 of a compound of Pb, Bi or Po can be far wider than the real one, as it is in PbTe and Bi₂Te₃.", "With spin–orbit coupling a gap in r²SCAN+rVV10 is usually too narrow, unless the bands are inverted, so it needn't be nearer the real one than the gap without."], "caution": "Some of these results are doubtful; see the notes after them.", "structure": {"cell": {"a": 4.135, "c": 29.173}, "sites": [["Bi", "3a", 0, 0, 0], ["Bi", "3a", 0, 0, 0.2097], ["Te", "3a", 0, 0, 0.3957], ["S", "3a", 0, 0, 0.6035], ["S", "3a", 0, 0, 0.829]], "relaxed_in": "r²SCAN+rVV10", "starting_structure": "a calculated one, made by putting other elements into a structure from the Materials Project or the Crystallography Open Database and relaxing it with the learned potential PET-OMat"}, "values": {"host_band_gap_eV": 1.16, "stable_charges": [1, 0], "transition_levels": [{"charges": "+1/0", "above_valence_band_eV": 1.16, "below_conduction_band_eV": 0.0, "kind": "shallow donor"}]}, "ground_state": {"method": "r²SCAN+rVV10", "program": "our DFT code", "energy_above_hull_meV_per_atom": 21, "magnetic_order": "none"}, "notes_on_the_results": {"notes": ["VASP then ran HSE06 on four of the defect's structures and on the perfect cell, with the atoms held. Those are the states that were stable in r²SCAN or might become so, and the hybrid hasn't tested any other charge. The valence-band top is the perfect cell's highest level, moved by r²SCAN's step from its k-point to the true top, and the gap of 1.2 eV is HSE06's by our DFT code. These values leave out spin–orbit coupling, which narrows the ground state's gap by 0.73 eV.", "As the Fermi level rises through the gap, the defect's charge goes from +1 to 0. (+1/0) is shallow: no deeper state of its electron was found, and a hydrogen-like model with a calculated band mass of 0.28 free-electron masses binds it by under 0.01 eV. No negative state was found to be stable in the gap (though the crossing (+1/−1) lies only 0.02 eV inside the conduction band).", "Counting from the valence-band top, the study from r²SCAN+rVV10's energies, in the same gap, has (+1/0) shallow, under 0.01 eV from the conduction-band bottom by a hydrogen-like model.", "At a charge of +1, it has 3 Te at 2.90 Å and 3 S at 2.97 Å, where Bi had 3 Te at 3.00 Å and 3 S at 3.02 Å.", "At a charge of −1 the extra electrons spread widely from each of the search's usual starting structures that settled in PBEsol, whose conduction band lies too low. So four distorted starting structures were relaxed again at a k-point where that band lies 0.39 eV higher. None gave a settled structure with those electrons localised in the gap. A DX centre isn't ruled out."]}, "run_times": {"this_property": ["Our DFT code, r²SCAN single point, 2 runs (5 atoms): 4 s (100 k-points) and 9 s (338 k-points) on 4 vCPUs.", "Our DFT code, r²SCAN single point with band energies, 3 runs (5 atoms): from 5 s (200 k-points, bands at 7 k-points) to 20 s (200 k-points, bands at 104 k-points) on 4 vCPUs (Intel Xeon), summing to 31 s.", "Our DFT code, HSE06 single point with band energies (5 atoms, 121 k-points, bands at 4 k-points): 70 s on 16 vCPUs (Intel Xeon).", "Our DFT code, r²SCAN DFPT Γ-point phonons, permittivity and Born charges with their ground state (5 atoms, 200 k-points, 675-point k-mesh for the density and further k-points of its own for the field's response): 1.7 min on 4 vCPUs (AMD EPYC).", "pydefect, finite-size charge corrections, 13 runs: 2 to 4 s each on 4 vCPUs (AMD EPYC), summing to 40 s.", "Its runs, timed or not, include those on the perfect crystal, and the semilocal search for the defect's structures."]}}